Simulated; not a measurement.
{"material": "amorphous SiO₂/largely crystalline HfO₂ with an oxide layer of 75% Sn and 25% Tm", "family": "dipole layers between amorphous silica and largely crystalline hafnia", "design": {"dopant": "Sn", "codopant": "Tm", "share": 25}, "added_cations_1e14_per_cm2": {"Sn": 5.44, "Tm": 1.81}, "method": "Learned potentials made this structure. NEP89 quenched the two films, and PET-MAD relaxed them, and then, with every mass set to 25 u, melted the middle of the stack at 5000 K, held it at 3200 K for 4.5 ps, cooled it to 1400 K in 9 ps and then to 100 K, and relaxed it. r²SCAN in our DFT code at 500 eV (PAW, Γ point, dipole correction) then relaxed it for up to 12 steps, towards 0.12 eV/Å. Atoms tagged 0 stayed where the potentials put them, and those tagged 2 moved as one body. The undoped stacks' and crystalline oxides' values were calculated beforehand in our DFT code, with the same PAW files. A threshold shift is the vacuum step of a blank, which is the same stack with a layer of HfO₂, less this stack's. The learned potential is poor for open 4f shells, so it melted Lu in place of Tm, and only the DFT relaxation tells the two apart. There Tm is trivalent, with its 4f electrons held in the core, so their levels are left out of the gap.", "check_against_measurements": "This method missed its check: for six elements, differences between mean shifts were 0.32 V off, where 0.25 was allowed and predicting no change gives 0.44. That supports a large change's direction, and not its size. The other quantities are unchecked. No measured shift was compared for Sn. No measured shift was compared for Tm.", "limits": "There is no silicon channel, gate metal or fixed charge, and the layer was put at the interface by hand. The potentials have no explicit long-range electrostatics. PET-MAD's energies favour large dipoles more than r²SCAN's do, so it probably exaggerates differences between layers. The slab's free faces can set its gap. The melt's height is fixed by an assumed volume for each oxide, which the added thickness mostly repeats.", "note": "This is one small glass. Its step scatters from glass to glass by 0.6 to 1.2 V, depending on the layer, so only the mean of many is a prediction. A state's shares are as our DFT code divides it among the atoms, and another division would give other shares.", "caution": "Some of these results are doubtful; see the notes after them.", "zero_of_the_shifts": "The blank only adds HfO₂ to HfO₂, which should shift nothing, yet its vacuum step lies 0.26 ± 0.05 V from that of the stack with no layer, for an unknown cause. So the zero of these shifts is unsure by about that much, and those from the blank were mostly more negative than the measured ones. This layer's mean shift is negative from the blank and positive from the stack with no layer, so the calculation doesn't show which way it moves a threshold.", "threshold_shift_of_all_cells_V": {"mean": -0.07, "standard_error": 0.075, "cells": 117, "mean_from_the_stack_with_no_layer": 0.19}, "r2SCAN": {"vacuum_step_hafnia_less_silica_eV": -1.729, "slab_gap_eV": 2.323, "highest_filled_state_shares": {"O": 0.96, "Si": 0.03, "Hf": 0.0, "Sn": 0.0, "Tm": 0.01}, "lowest_empty_state_shares": {"O": 0.61, "Si": 0.01, "Hf": 0.04, "Sn": 0.33, "Tm": 0.0}, "threshold_shift_V": 0.754, "largest_force_left_eV_per_angstrom": 0.114, "dopants": {"Sn": {"effective_coordination_number": 4.9, "oxygen_bond_angstrom": 2.034, "share_of_its_oxygens_on_Si": 0.2, "share_of_its_oxygens_on_Hf": 0.6}, "Tm": {"effective_coordination_number": 5.52, "oxygen_bond_angstrom": 2.215, "share_of_its_oxygens_on_Si": 0.25, "share_of_its_oxygens_on_Hf": 0.58}}, "Si_O_Si_bridges": 43, "oxygens_on_one_Si": 10, "O_O_bonds": 0}, "structure_from_the_learned_potentials": {"cell_angstrom": [10.5, 10.5, 29.0], "elements": "O O O O O O Si O Si Si Si O O O O O Si Si Si O O O O O O Si Si Si O O O Si O O O O Si O O O O Si O O O O Si Si O O Si Si O O Si O O O O O Si Si Si Si O O O Si O O O Si O O Hf O O Hf O Hf O O O Hf O Hf O O O O Hf O Hf Hf Hf Hf O O O O O O Hf O O O Hf O Hf O O O O Hf O O Hf Hf O O O Hf O O Hf O Hf O O O Hf Hf O O O Hf Hf O O O O Hf O O O O Sn O O Sn Sn O O Sn O O Tm O Sn Sn O Tm O O O O O", "tags": "10111001101101000101001001100010000101111001000010001111001111100101010121112212222122111221211121121122211112112222121221122112211122122111222111111111111111111111111", "positions_angstrom": [[8.031, 2.516, 9.934], [5.072, 6.774, 6.318], [5.939, 5.712, 9.448], [7.914, 4.966, 11.907], [1.29, 8.334, 11.69], [7.881, 7.636, 5.981], [1.552, 8.604, 6.324], [5.784, 8.19, 10.674], [4.422, 5.172, 9.553], [4.148, 9.952, 6.156], [9.265, 0.635, 13.278], [3.789, 6.036, 10.74], [2.979, 3.093, 6.226], [3.634, 2.304, 12.417], [3.766, 5.393, 8.048], [9.77, 1.144, 8.413], [4.413, 2.364, 6.457], [5.621, 8.432, 12.322], [8.202, 1.289, 8.817], [5.977, 0.809, 15.641], [1.189, 4.68, 7.808], [5.832, 3.13, 6.149], [5.392, 9.994, 12.777], [2.469, 7.542, 7.188], [9.342, 5.638, 5.26], [0.986, 6.792, 11.356], [4.342, 2.267, 10.95], [9.357, 4.074, 5.707], [6.7, 7.83, 8.173], [0.802, 9.751, 7.187], [1.158, 6.528, 9.749], [0.252, 5.694, 8.668], [4.373, 0.968, 5.609], [9.897, 6.681, 7.668], [2.63, 5.498, 5.725], [8.102, 6.954, 10.132], [3.447, 0.871, 8.61], [7.974, 1.264, 12.516], [0.583, 9.955, 9.826], [4.272, 3.627, 10.09], [9.976, 6.436, 11.789], [7.42, 2.819, 6.429], [1.883, 1.278, 8.427], [4.271, 5.068, 13.276], [0.444, 3.66, 5.619], [4.423, 2.023, 8.046], [1.805, 4.212, 6.351], [0.62, 0.262, 8.427], [9.483, 7.617, 14.949], [3.784, 10.035, 7.749], [9.432, 7.019, 6.128], [6.34, 7.835, 6.595], [8.914, 0.016, 14.729], [9.684, 4.924, 9.646], [6.591, 7.208, 9.664], [1.968, 6.004, 12.38], [8.34, 2.939, 5.021], [7.462, 1.465, 7.362], [4.212, 7.654, 12.719], [3.81, 0.941, 10.175], [5.18, 4.524, 14.527], [8.836, 5.684, 10.836], [3.596, 6.206, 12.354], [3.541, 6.37, 6.774], [8.438, 3.956, 7.105], [7.52, 0.242, 9.91], [2.795, 9.296, 5.451], [7.35, 1.492, 11.026], [5.598, 9.187, 6.031], [9.884, 10.06, 12.248], [0.24, 7.899, 5.584], [0.764, 9.809, 11.423], [7.759, 3.081, 21.961], [3.425, 4.773, 20.186], [2.555, 6.72, 19.894], [8.768, 4.937, 20.248], [7.758, 10.082, 21.962], [3.92, 1.327, 22.458], [0.727, 2.114, 16.662], [1.255, 6.576, 23.553], [7.802, 1.329, 23.918], [10.287, 6.578, 22.159], [10.286, 3.078, 22.161], [5.234, 1.162, 13.876], [2.549, 4.827, 23.929], [1.255, 3.076, 23.554], [8.846, 8.333, 20.226], [10.048, 9.863, 17.738], [6.137, 4.906, 19.988], [7.802, 4.829, 23.916], [6.509, 3.076, 23.548], [0.773, 6.19, 19.214], [9.172, 4.828, 22.446], [2.404, 2.817, 19.857], [2.783, 2.798, 16.17], [2.732, 10.035, 19.796], [0.109, 1.327, 23.974], [0.549, 3.3, 19.353], [1.71, 3.376, 14.529], [5.363, 1.326, 23.979], [1.392, 0.953, 19.241], [3.267, 3.224, 18.095], [1.255, 10.076, 23.554], [0.108, 4.828, 23.975], [2.509, 6.58, 21.972], [4.649, 8.328, 15.961], [7.434, 6.572, 19.7], [5.736, 3.05, 14.134], [10.072, 1.473, 18.423], [10.285, 10.076, 22.162], [3.321, 9.384, 17.949], [6.445, 8.632, 19.184], [5.033, 10.077, 22.166], [6.509, 6.576, 23.547], [2.55, 1.33, 23.93], [5.362, 8.326, 23.979], [9.951, 4.778, 18.537], [9.172, 1.327, 22.446], [1.319, 8.542, 19.907], [2.507, 3.081, 21.971], [7.76, 6.581, 21.961], [4.868, 4.774, 18.399], [6.415, 5.451, 14.88], [2.55, 8.329, 23.928], [3.922, 8.326, 22.456], [6.087, 3.247, 17.87], [7.49, 10.334, 19.81], [5.362, 4.827, 23.979], [7.801, 8.328, 23.916], [9.089, 1.223, 20.246], [10.278, 8.041, 18.773], [7.13, 2.009, 16.666], [0.108, 8.326, 23.976], [5.033, 3.077, 22.166], [4.175, 4.234, 15.864], [6.509, 10.076, 23.548], [9.173, 8.327, 22.446], [8.872, 6.584, 18.241], [6.298, 1.227, 20.144], [0.798, 7.813, 16.888], [5.034, 6.576, 22.164], [3.92, 4.826, 22.458], [2.507, 10.083, 21.972], [3.832, 8.295, 20.352], [8.806, 3.13, 18.099], [1.839, 0.35, 11.999], [10.122, 9.33, 15.754], [1.448, 9.881, 15.185], [2.309, 6.895, 14.939], [5.019, 8.071, 17.88], [0.492, 6.316, 15.316], [9.872, 5.028, 14.269], [5.86, 1.939, 11.447], [2.684, 8.539, 16.013], [3.64, 1.291, 20.363], [3.618, 6.53, 18.197], [7.312, 3.073, 19.832], [10.401, 1.832, 13.564], [1.963, 1.71, 13.356], [10.23, 3.292, 15.214], [6.148, 6.37, 18.017], [7.944, 6.168, 13.675], [0.351, 4.792, 16.668], [3.374, 1.343, 14.856], [7.955, 0.721, 17.959], [6.912, 7.813, 13.013], [8.395, 2.733, 15.407]]}, "structure_after_r2SCAN": {"cell_angstrom": [10.5, 10.5, 29.0], "elements": "O O O O O O Si O Si Si Si O O O O O Si Si Si O O O O O O Si Si Si O O O Si O O O O Si O O O O Si O O O O Si Si O O Si Si O O Si O O O O O Si Si Si Si O O O Si O O O Si O O Hf O O Hf O Hf O O O Hf O Hf O O O O Hf O Hf Hf Hf Hf O O O O O O Hf O O O Hf O Hf O O O O Hf O O Hf Hf O O O Hf O O Hf O Hf O O O Hf Hf O O O Hf Hf O O O O Hf O O O O Sn O O Sn Sn O O Sn O O Tm O Sn Sn O Tm O O O O O", "tags": "10111001101101000101001001100010000101111001000010001111001111100101010121112212222122111221211121121122211112112222121221122112211122122111222111111111111111111111111", "positions_angstrom": [[8.035, 2.513, 9.932], [5.072, 6.774, 6.318], [5.95, 5.689, 9.454], [7.944, 4.979, 11.894], [1.374, 8.282, 11.671], [7.881, 7.636, 5.981], [1.552, 8.604, 6.324], [5.782, 8.178, 10.635], [4.427, 5.161, 9.541], [4.148, 9.952, 6.156], [9.291, 0.533, 13.133], [3.769, 6.041, 10.701], [2.979, 3.093, 6.226], [3.657, 2.19, 12.421], [3.766, 5.393, 8.048], [9.77, 1.144, 8.413], [4.413, 2.364, 6.457], [5.628, 8.452, 12.269], [8.202, 1.289, 8.817], [6.161, 0.646, 15.354], [1.189, 4.68, 7.808], [5.832, 3.13, 6.149], [5.273, 9.998, 12.685], [2.469, 7.542, 7.188], [9.342, 5.638, 5.26], [1.026, 6.754, 11.329], [4.339, 2.252, 10.952], [9.357, 4.074, 5.707], [6.7, 7.83, 8.173], [0.802, 9.751, 7.187], [1.18, 6.51, 9.729], [0.252, 5.694, 8.668], [4.373, 0.968, 5.609], [9.897, 6.681, 7.668], [2.63, 5.498, 5.725], [8.115, 6.948, 10.111], [3.447, 0.871, 8.61], [7.967, 1.164, 12.449], [0.584, 9.851, 9.752], [4.276, 3.619, 10.103], [10.001, 6.433, 11.753], [7.42, 2.819, 6.429], [1.883, 1.278, 8.427], [4.406, 4.994, 13.132], [0.444, 3.66, 5.619], [4.423, 2.023, 8.046], [1.805, 4.212, 6.351], [0.62, 0.262, 8.427], [9.817, 7.613, 14.617], [3.784, 10.035, 7.749], [9.432, 7.019, 6.128], [6.34, 7.835, 6.595], [8.999, -0.077, 14.597], [9.698, 4.903, 9.634], [6.598, 7.19, 9.649], [1.992, 5.937, 12.363], [8.34, 2.939, 5.021], [7.462, 1.465, 7.362], [4.266, 7.61, 12.686], [3.864, 0.922, 10.157], [5.33, 4.599, 14.429], [8.85, 5.675, 10.802], [3.64, 6.169, 12.323], [3.541, 6.37, 6.774], [8.438, 3.956, 7.105], [7.483, 0.236, 9.874], [2.795, 9.296, 5.451], [7.336, 1.472, 10.991], [5.598, 9.187, 6.031], [9.891, 9.933, 12.122], [0.24, 7.899, 5.584], [0.8, 9.73, 11.336], [7.954, 3.048, 21.538], [3.626, 4.764, 19.786], [2.768, 6.703, 19.487], [9.017, 4.906, 19.804], [7.953, 10.05, 21.539], [4.115, 1.295, 22.036], [0.764, 2.031, 16.256], [1.45, 6.544, 23.131], [7.998, 1.297, 23.496], [10.482, 6.546, 21.737], [10.481, 3.046, 21.739], [5.272, 1.201, 13.734], [2.745, 4.794, 23.507], [1.45, 3.044, 23.131], [9.054, 8.27, 19.821], [10.188, 9.828, 17.409], [6.371, 4.892, 19.583], [7.997, 4.796, 23.494], [6.705, 3.043, 23.125], [0.994, 6.176, 18.795], [9.367, 4.795, 22.023], [2.56, 2.754, 19.478], [2.735, 3.179, 15.899], [2.912, 10.021, 19.377], [0.304, 1.294, 23.551], [0.711, 3.253, 18.953], [1.736, 3.305, 14.087], [5.558, 1.293, 23.557], [1.565, 0.921, 18.824], [3.436, 3.196, 17.768], [1.451, 10.043, 23.131], [0.303, 4.795, 23.553], [2.704, 6.548, 21.55], [4.922, 8.345, 15.568], [7.659, 6.53, 19.263], [5.847, 3.052, 14.308], [10.221, 1.466, 18.008], [10.48, 10.044, 21.74], [3.534, 9.383, 17.523], [6.676, 8.61, 18.774], [5.228, 10.044, 21.744], [6.704, 6.543, 23.124], [2.745, 1.298, 23.508], [5.557, 8.293, 23.556], [10.198, 4.751, 18.114], [9.368, 1.295, 22.024], [1.527, 8.514, 19.52], [2.702, 3.049, 21.548], [7.955, 6.548, 21.538], [5.04, 4.762, 18.019], [6.554, 5.543, 14.734], [2.745, 8.296, 23.505], [4.117, 8.294, 22.034], [6.229, 3.226, 17.505], [7.682, 10.335, 19.391], [5.557, 4.794, 23.556], [7.997, 8.296, 23.493], [9.269, 1.222, 19.847], [10.486, 8.007, 18.406], [7.214, 2.036, 16.214], [0.303, 8.293, 23.553], [5.228, 3.044, 21.744], [4.265, 4.499, 15.73], [6.704, 10.043, 23.126], [9.368, 8.294, 22.023], [9.114, 6.541, 17.775], [6.486, 1.196, 19.761], [1.09, 7.882, 16.519], [5.229, 6.543, 21.742], [4.115, 4.794, 22.035], [2.702, 10.05, 21.549], [4.041, 8.287, 19.924], [9.006, 3.187, 17.606], [1.856, 0.322, 11.824], [10.368, 9.321, 15.452], [1.674, 9.94, 14.724], [2.603, 6.912, 14.645], [5.244, 8.052, 17.486], [0.812, 6.276, 15.011], [9.944, 5.061, 14.24], [5.876, 1.964, 11.472], [2.968, 8.604, 15.622], [3.824, 1.253, 19.948], [3.828, 6.554, 17.796], [7.524, 3.032, 19.381], [10.463, 1.677, 13.34], [2.041, 1.378, 13.419], [10.317, 3.207, 14.818], [6.359, 6.356, 17.627], [8.101, 6.325, 13.578], [1.018, 4.672, 16.331], [3.488, 1.489, 14.89], [8.12, 0.815, 17.582], [6.972, 7.944, 12.945], [8.479, 2.692, 14.923]]}, "notes_on_the_results": {"known_limit": "Where our DFT code holds a lanthanide's 4f shell in the core, it uses pslibrary's PAW files with an added f projector. That projector was set by agreement with VASP, so a repeat in VASP isn't wholly independent. "}, "run_times": ["melt and quench of 2 cells with the learned potential PET-MAD, 64 runs (167 atoms): 2,134 to 5,450 s each on 4 vCPUs (AMD EPYC, Intel Xeon).", "r²SCAN relaxation in our DFT code, 127 runs (167 atoms): 148 to 1,973 s each on 16 vCPUs (AMD EPYC, Intel Xeon).", "HSE06 single point in our DFT code, 4 runs (167 atoms): 492 to 807 s each on 16 vCPUs (AMD EPYC)."]}